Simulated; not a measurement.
{"formula": "Gd2O3", "space_group": "P-3m1", "property": "magnetic ordering temperature, exchange couplings and magnons", "method": {"name": "r²SCAN fit to collinear orders' energies, with a classical Monte Carlo", "program": "The DFT code and UppASD 6.0.2", "known_error": "Our tests had too few crystals with such spins to give its error."}, "notes": ["The couplings are from the energies of collinear orders, with the relaxed crystal held. 22 runs were made, in cells of up to 20 atoms. The k-meshes have 32 to 144 points.", "The magnons are from linear spin-wave theory without anisotropy.", "The Curie–Weiss temperature is much rougher than an ordering temperature, and can have the wrong sign where couplings compete.", "A coupling's neighbours are the number of such pairs that an atom of its first site has, on average.", "With the same couplings, quantum spins S would have mean-field and Curie–Weiss temperatures (S + 1)/S times as large as these classical ones.", "The model leaves out the spins' dipolar energy, which matters where they order at a few kelvin.", "The remaining notes are on the crystal's structure and ground state.", "A real form can lie above another if it is made at high pressure or temperature. DFT can also misrank two forms, as r²SCAN puts rutile above anatase, and hcp Co above bcc.", "The gap in r²SCAN is typically 20 to 30% too narrow, by our tests.", "r²SCAN can choose the wrong magnetic order, or give one to a crystal that really has none."], "caution": "Some of these results are doubtful; see the notes after them.", "structure": {"cell": {"a": 3.726, "c": 5.903}, "sites": [["Gd", "2d", "1/3", "2/3", 0.2481], ["O", "1a", 0, 0, 0], ["O", "2d", "1/3", "2/3", 0.6458]], "relaxed_in": "r²SCAN", "starting_structure": "a calculated one from the Materials Project"}, "values": {"neel_temperature_K": 3.6, "mean_field_temperature_K": 9.2, "curie_weiss_temperature_K": -29, "model_keeps_the_order": true, "magnon_bandwidth_meV": 1.4, "fastest_magnon_speed_km_per_s": 0.58, "slowest_magnon_speed_km_per_s": 0.08, "mean_spins_with_what_they_induce_μB": {"Gd": 7.0}, "chief_couplings": [{"pair": "Gd–Gd", "distance_Å": 3.63, "neighbours": 3, "spins": "33% opposed", "J_meV": -0.34}, {"pair": "Gd–Gd", "distance_Å": 3.67, "neighbours": 3, "spins": "67% opposed", "J_meV": -0.69}, {"pair": "Gd–Gd", "distance_Å": 3.73, "neighbours": 6, "spins": "67% opposed", "J_meV": -0.63}, {"pair": "Gd–Gd", "distance_Å": 5.2, "neighbours": 3, "spins": "opposed", "J_meV": -0.26}, {"pair": "Gd–Gd", "distance_Å": 5.23, "neighbours": 3, "spins": "parallel", "J_meV": -0.01}, {"pair": "Gd–Gd", "distance_Å": 5.9, "neighbours": 2, "spins": "opposed", "J_meV": 0.02}, {"pair": "Gd–Gd", "distance_Å": 6.4, "neighbours": 6, "spins": "33% opposed", "J_meV": 0.0}, {"pair": "Gd–Gd", "distance_Å": 6.42, "neighbours": 6, "spins": "67% opposed", "J_meV": 0.0}, {"pair": "Gd–Gd", "distance_Å": 6.45, "neighbours": 6, "spins": "67% opposed", "J_meV": 0.0}, {"pair": "Gd–Gd", "distance_Å": 6.98, "neighbours": 12, "spins": "33% opposed", "J_meV": 0.01}, {"pair": "Gd–Gd", "distance_Å": 7.45, "neighbours": 6, "spins": "parallel", "J_meV": 0.0}]}, "measured": ["Measured on Gd2O3 (phase not stated): Curie-Weiss temperature -16.3 K (bulk, Curie-Weiss fit).", "Measured on Gd2O3 (Ia-3): Curie-Weiss temperature -18 K.", "Measured on Gd2O3 (cubic, Ia-3): Néel temperature 1.6 K (approximate).", "Measured on Gd2O3 (cubic anti-bixbyite, Ia-3): Néel temperature 1.6 K."], "ground_state": {"method": "r²SCAN", "program": "dft", "energy_above_hull_meV_per_atom": 30, "magnetic_order": "antiferromagnetic"}, "notes_on_the_results": {"notes": ["They are fitted to E = −Σ J e·e over pairs of unit vectors, so a positive J favours parallel spins. There are 11 couplings, out to 7.5 Å, which take in those of longer bonds. The fit misses the energies by 0.00 meV per spin, where those energies span 5.0 meV per spin.", "All of one atom's couplings add up to: Gd +2.37 meV. In such a sum each counts as positive where it favours this order. In the model, parallel spins lie 5.0 meV per spin above this order, with the structure held.", "In the model this order is stable against every small turn, so no spiral, canting or other order lies lower.", "Couplings that oppose this order cancel 54% of those that favour it. The Monte Carlo's figure is sensitive to errors in that share.", "The remaining notes are on the crystal's structure and ground state.", "The crystal lies 30 meV per atom above another structure of this formula, a measured one (COD 4004084) in space group Ia-3."]}, "run_times": {"this_property": ["r²SCAN single point, 22 runs (spin-polarised): from 9 s (5 atoms, 144 k-points) to 92 s (20 atoms, 32 k-points) on 4 vCPUs, summing to 12 min.", "UppASD, classical Heisenberg Monte Carlo temperature scan with the model's ground state and spin waves (4 spins and 112 couplings per cell, supercells of some thousands of spins): 23 s on 16 vCPUs (AMD EPYC).", "Together these used 53 vCPU-minutes."]}}